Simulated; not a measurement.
{"series": "Cu in place of Si at the grain boundaries of NiSi (MnP type)", "what_changes": "the boundary", "about": "These values are gathered from the members' own records, and the series may have further members that aren't given here. A pair of members is compared in the methods that have both. The methods disagree on it if two put it in opposite orders, each by more than any stated margin, and it's otherwise too close to tell if one is within that margin. Signs are counted likewise. A percentage is null where the mean size is within the margin. Agreement between methods doesn't show that they're right.", "quantities": [{"quantity": "segregation energy, in eV: the guest's lowest form at the boundary less its lowest in the bulk, so negative where it's bound", "methods_and_checks": ["r²SCAN relaxations, from a learned potential's search, with the other methods as single points on those structures, scaled to their own lattices. They're at 0 K, with one guest in a small periodic cell. A guest is kept to its named sort of site, in the bulk too, though it may prefer another. In our tests on 6 cases in conducting compounds, twice the area moved the lowest segregation energy by 0.03 eV on average (3% of the mean size, and at most 0.05 eV), and the change in the work of separation by 0.02 eV on average (2% of the mean size, and at most 0.03 eV). Harder searches on other potentials found a form over 0.05 eV lower, in the bulk or at the boundary, in 1 of 20 random cases, and on the faces in 1 of 20. The wider cells were of NiAl, RuAl and TiN, the searches were in those, ZrN and TaN, and neither had a silicide or an antisite. Too few measurements could be compared to pass or fail our segregation energies in conducting compounds. Against the only one, a loosely measured free energy in NiAl, r²SCAN bound the guest too strongly, by 438% of the measured size."], "members": [{"member": "(011) twin boundary", "r²SCAN": 0.1, "PBEsol": 0.1, "RPBE": 0.1}, {"member": "(101) twin boundary", "r²SCAN": -0.11, "PBEsol": -0.1, "RPBE": -0.12}, {"member": "(110) twin boundary", "r²SCAN": -0.66, "PBEsol": -0.66, "RPBE": -0.6}, {"member": "(111) twin boundary", "r²SCAN": 0.08, "PBEsol": -0.02, "RPBE": 0.05}], "agreement": {"margin": 0.05, "all methods": {"on_each_member's_sign": {"agree": 3, "disagree": 0, "too_close_to_tell": 1}, "on_each_pair's_order": {"agree": 5, "disagree": 0, "too_close_to_tell": 1}}, "PBEsol against r²SCAN": {"on_each_member's_sign": {"agree": 3, "disagree": 0, "too_close_to_tell": 1}, "on_each_pair's_order": {"agree": 5, "disagree": 0, "too_close_to_tell": 1}, "mean_difference": -0.0225, "mean_absolute_difference_as_percent_of_the_mean_size": 11.6, "mean_absolute_difference_in_changes_between_members_as_percent_of_their_mean_size": 13.4}, "RPBE against r²SCAN": {"on_each_member's_sign": {"agree": 3, "disagree": 0, "too_close_to_tell": 1}, "on_each_pair's_order": {"agree": 5, "disagree": 0, "too_close_to_tell": 1}, "mean_difference": 0.005, "mean_absolute_difference_as_percent_of_the_mean_size": 10.5, "mean_absolute_difference_in_changes_between_members_as_percent_of_their_mean_size": 11.3}}}, {"quantity": "change in the ideal work of separation, in eV for each guest, when the boundary is parted into two free faces, with the guest in its lowest form on or just under either face", "methods_and_checks": ["r²SCAN relaxations, from a learned potential's search, with the other methods as single points on those structures, scaled to their own lattices. They're at 0 K, with one guest in a small periodic cell. A guest is kept to its named sort of site, in the bulk too, though it may prefer another. In our tests on 6 cases in conducting compounds, twice the area moved the lowest segregation energy by 0.03 eV on average (3% of the mean size, and at most 0.05 eV), and the change in the work of separation by 0.02 eV on average (2% of the mean size, and at most 0.03 eV). Harder searches on other potentials found a form over 0.05 eV lower, in the bulk or at the boundary, in 1 of 20 random cases, and on the faces in 1 of 20. The wider cells were of NiAl, RuAl and TiN, the searches were in those, ZrN and TaN, and neither had a silicide or an antisite. Too few measurements could be compared to pass or fail our changes to cohesion in conducting compounds. r²SCAN had the right sign for 0 of 2 guests that mechanical tests find to strengthen NiAl's boundaries, or for 2 of 2 with the guest left where the cut finds it. No other compound was checked."], "members": [{"member": "(011) twin boundary", "r²SCAN": -0.16, "PBEsol": -0.16, "RPBE": -0.26}, {"member": "(101) twin boundary", "note": "So its faces are metastable, and the value of a guest that disturbs them is unsure by up to about 1.3 eV.", "r²SCAN": -0.31, "PBEsol": -0.27, "RPBE": -0.3}, {"member": "(110) twin boundary", "note": "So its faces are metastable, and the value of a guest that disturbs them is unsure by up to about 0.3 eV."}, {"member": "(111) twin boundary", "r²SCAN": -0.63, "PBEsol": -0.49, "RPBE": -0.66}]}]}